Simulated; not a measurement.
{"formula": "WO2", "space_group": "P2_1/c", "property": "relaxed structure and ground state", "method": {"name": "MS2", "program": "VASP 6.6.1", "in_general": "The crystal is relaxed with density functional theory in VASP, a plane-wave PAW code, using MS2, a meta-GGA functional, with spin. DFT starts from a learned potential's guess (PET-MAD or PET-OMat) where that lies near the starting structure, and from the starting structure too where the guess goes far. A few collinear magnetic orders are tried wherever a moment survives, and the relaxation keeps the starting symmetry unless such an order lowers it. All this is at 0 K, for perfectly ordered crystals, without zero-point energy, spin–orbit coupling, a Hubbard U or long-range dispersion forces. VASP gives the energies, forces and stresses, and our own optimiser moves the atoms and the cell, with the stress corrected for the finite cutoff. In our tests, runs on one structure settled in states up to 0.17 eV per atom apart, and volumes were up to 8% too small."}, "values": {"volume_Å3_per_atom": 11.04, "density_g_per_cm3": 10.82, "formation_energy_eV_per_atom": -1.896, "band_gap_eV": 0.0, "magnetic_order": "none"}, "structure": {"cell": {"a": 5.565, "b": 4.905, "c": 5.662, "beta": 120.97}, "sites": [["W", "4e", 0.2302, 0.0065, 0.2163], ["O", "4e", 0.1132, 0.7206, 0.3785], ["O", "4e", 0.3904, 0.1998, 0.593]], "relaxed_in": "MS2", "starting_structure": "a guess that was made from an entry of the Crystallography Open Database, and that a learned potential may have relaxed", "before_relaxation": {"space_group": "P2_1/c", "cell": {"a": 5.564, "b": 4.899, "c": 5.664, "beta": 120.44}, "sites": [["W", "4e", 0.2309, 0.0088, 0.2162], ["O", "4e", 0.1138, 0.7212, 0.3793], ["O", "4e", 0.3901, 0.1981, 0.5916]]}}, "notes_on_the_results": {"notes": ["Relaxed WO₂: space group P2_1/c, 12 atoms in the primitive cell, 11.04 Å³ per atom, 10.82 g/cm³", "Neighbours: W has 6 O at 1.96 to 2.07 Å and 1 W at 2.47 Å [WO₆ octahedron, angles 83 to 104°]. O1 has 3 W (1 at 1.96, 1 at 2.00 and 1 at 2.01 Å). O2 has 3 W (1 at 2.00 and 2 at 2.07 Å).", "Formation energy: −1.896 eV per atom, from bcc W (space group Im-3m) and O₂ molecules.", "Magnetism: no moments. No lower state came from starting with parallel or opposed spins.", "Band gap (MS2): none, so it is a metal. Its electrons could fill whole bands, but these overlap the next by at least 0.84 eV. The density of states at the Fermi level, averaged over about 0.1 eV, is 0.14 per eV per atom."]}, "run_times": {"this_calculation": ["The learned potential PET-MAD, first guess at the structure, which DFT may not use (12 atoms): 10 s on 4 vCPUs (Intel Xeon).", "VASP, MS2 single point, 6 runs (12 atoms, light settings): from 2.0 min (96 k-points) to 4.9 min (96 k-points, spin-polarised) on 4 vCPUs, summing to 20 min.", "VASP, MS2 single point, 4 runs: from 94 s (12 atoms, 336 k-points) to 26 min (24 atoms, 48 k-points, spin-polarised, light settings) on 16 vCPUs, summing to 36 min.", "The learned potential PET-OMat, finite-difference Hessian to precondition DFT's relaxation, 2 runs (12 atoms): 7 to 10 s each on 4 vCPUs.", "VASP, MS2 relaxation, 2 runs (12 atoms): 6.3 min (144 k-points, 5 steps) and 7.8 min (336 k-points, 3 steps) on 16 vCPUs (AMD EPYC).", "VASP, MS2 single point with band energies (12 atoms, 320 k-points, bands at 281 k-points): 7.5 min on 16 vCPUs (Intel Xeon).", "Together these used 17 vCPU-hours."]}}